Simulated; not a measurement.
{"formula": "Ca2RhSnGe", "space_group": "C2/m", "property": "optical response and colour of a metal", "method": {"name": "r²SCAN", "program": "dft", "known_error": "In our tests on 21 metals, its reflectance near 633 nm missed the measured one by 4 percentage points in the median, but by 19 to 28 in copper, TiN and AuAl₂, and in an earlier test by 38 in VN."}, "notes": ["The spectrum is that of independent particles, without local fields or spin–orbit coupling. The free electrons' damping isn't calculated, but taken as 0.1 eV. The transitions between bands are smeared by 0.1 eV, and their lifetimes, which would smooth peaks and dips, are left out.", "A reflectance is a flat surface's at normal incidence, and the colour is that of its mirror reflection in daylight. They and ε are means over polarisations. The film is free-standing and has that mean ε, and the sunlight is AM1.5G. The sphere is far smaller than the wavelength, and a value for a range is a mean over photon energy. The dip is the lowest clear local minimum from 390 to 750 nm, and its place is only rough.", "The lowest plasmon is taken as the first energy at which ε₁ rises through zero with an ε₂ under 2, or under 5 if that zero is sharp. The strongest peak of energy loss can lie far higher. Over 8 eV ε₁ often grazes zero, so the plasmon can be many eV wide, and another zero could have counted. Its energy hasn't been tested against measurement."], "structure": {"cell": {"a": 10.8, "b": 4.488, "c": 10.754, "beta": 116.06}, "sites": [["Ca", "4i", 0.009, 0, 0.1843], ["Ca", "4i", 0.1832, 0, 0.6024], ["Rh", "4i", 0.2909, 0, 0.1724], ["Sn", "4i", 0.3349, 0, 0.9419], ["Ge", "4i", 0.4865, 0, 0.6141]], "relaxed_in": "r²SCAN", "starting_structure": "a calculated one from the Open Quantum Materials Database"}, "values": {"unscreened_plasma_energy_of_free_electrons_eV": 3.19, "least_unscreened_plasma_energy_over_polarisations_eV": 2.36, "polarisation_of_plasmon_and_onset": "in the direction in which the crystal conducts best", "lowest_plasmon_eV": 12.87, "interband_onset_eV": null, "reflectance_percent": {"450 nm": 46, "550 nm": 44, "633 nm": 42, "650 nm": 42}, "permittivity_at_633_nm": {"ε1": 1.6, "ε2": 12}, "dip_in_reflectance": {"wavelength_nm": 650, "reflectance_percent": 42}, "interband_ε2": {"0.5 eV": 43, "0.75 eV": 30, "1 eV": 25, "1.25 eV": 17, "1.5 eV": 16, "2 eV": 12, "3 eV": 8.5, "5 eV": 5.7}, "colour_CIELAB": {"L*": 72, "a*": -1, "b*": -2, "C*": 3}, "sunlight_absorbed_by_an_opaque_piece_percent": 48, "daylight_through_a_10_nm_film_percent": 34, "width_of_hyperbolic_range_eV": 0.0, "absorption_of_a_small_sphere_in_water_um2_per_um3": {"400 to 700 nm": 22, "700 to 1350 nm": 8.3}, "mean_interband_ε2_from_800_to_2500_nm": 24}, "ground_state": {"method": "r²SCAN", "program": "dft", "energy_above_hull_meV_per_atom": 59, "magnetic_order": "none"}, "notes_on_the_results": {"notes": ["The free electrons' plasma energy is 3.19 eV (4.0 along b, 2.9 at 42° from c and 2.4 at 16° from a). The plasmon is given for light polarised in the direction in which the crystal conducts best. That polarisation's ε₁ first rises through zero at 1.86 eV, but with an ε₂ of 7.1 that is too damped to count as a plasmon. The lowest zero that is sharp, or has little loss, is the plasmon at 12.87 eV.", "For light polarised in the direction in which the crystal conducts best, the ε₂ of the transitions between bands is already over 1 at 0.3 eV, the lowest energy that is looked at, so no onset is given. A clear window, in which it stays under 1 just above the plasmon, is looked for only where the plasmon lies under 5 eV.", "At 633 nm, by axis, ε is −2.4 + 15i perpendicular to the ab plane, 1.4 + 8.0i along b and 5.7 + 13i along a. Depending on the polarisation, the reflectance runs from 35 to 51%, a contrast of 16 points.", "The absorption of a small sphere of it in water has no strong, clear peak between 0.5 and 5 eV, but rises to 74 μm² per μm³ by 5 eV. The sphere's plasmon needs ε₁ near −3.5 and a small ε₂.", "From 0.65 eV to 3.98 eV, ε₁ is negative for one polarisation and positive for another, and that is the widest of several such stretches. But to count as hyperbolic it has to be larger in size than ε₂ in both, and no such range is 0.05 eV wide. Within that stretch it comes nearest at 1.32 eV, where ε is −7.9 + 11i along b and 8.4 + 18i at 28° from c."]}, "run_times": {"this_property": ["r²SCAN single point with independent-particle optics (10 atoms, 288 k-points, 144-point k-mesh for the optics, 163 bands, k·p interpolation between the k-points): 56 s on 16 vCPUs (Intel Xeon)."]}}